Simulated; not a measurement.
{"film": "amorphous In–Ga–Zn oxide (In:Ga:Zn = 4:2:3)", "defect": "an oxygen vacancy", "method": "Plane-wave PAW DFT in VASP 6.6.1, with the potentials In_d, Ga_d_GW, Zn, O and H, at 450 eV, in a periodic amorphous cell of about 72 metal atoms, made self-consistent at the one k-point (¼, ¼, ¼). Each run begins with a rough one in PBEsol, which in a charged cell gives a BRMIX warning, as it starts from neutral atoms. Every run is a single point at a structure that r²SCAN relaxed in our DFT code, in a cell that a learned potential had quenched. A defect's structure is a minimum from a search about one site. It needn't be the lowest there, nor its charge the stable one. The cell has one defect for about 100 O, and a uniform background cancels any charge. Its O are matched to the perfect film's by the least movement, which also names any vacant site, and a distance from the defect is from the nearest of that site and its H. r²SCAN and LAK are meta-GGAs, and HSE06 is a screened hybrid. A shift is a core electron's binding energy, as XPS sees it, less its element's mean in the perfect cell. An initial-state shift has no hole, and is that of the depth of r²SCAN's 1s level, for the metals too. A shift with the hole comes from the cost in total energy of taking an electron from one atom's O 1s, In 3d, Ga 2p or Zn 2p shell and out of the cell, while the valence electrons relax, without spin, and the atoms and the other core electrons are held. That cost less the 1s level's depth is set against its mean over eight O, or two atoms of that metal, drawn at random from the perfect cell, and the difference is added to the initial-state shift. A defect's cell is aligned with the perfect one on the levels of the half of the atoms that lie furthest from the defect. The atoms described are any hydroxyl's O, the nearest metal to any H on metal and, where electrons are trapped, the nearby metal or pair of metals whose spheres gain most s electrons in r²SCAN. Beside an H, those must also match the metals that hold the electrons in our DFT code. If that leaves no O or no metal, the most changed one is added, which is that within 4 Å whose 1s level the defect moves most, up or down. In, Ga and Zn count as bonded to O within 2.65, 2.35 and 2.5 Å, and to H within 2.45, 2.2 and 2.25, and H to O within 1.3.", "film's_making": "The film is modelled by 6 cubic, periodic and stoichiometric cells of 168 atoms, with no surface and no hydrogen of their own. A learned potential cooled each from a melt, at 10 K/ps from 1,900 to 700 K, at no pressure. 2 more of this film's cells were dropped for beginning to crystallise. r²SCAN relaxed the cells to zero pressure, though a cube keeps a shear stress of about 1 GPa, and aged them: it put a vacancy (neutral, and +2) or a proton at each O, or a hydride beside each metal atom, relaxed, undid that and relaxed again, and kept any form that was over 0.04 eV lower with no O–O or metal–metal bond. A wider search can still find lower ones. A sputtered or ALD film isn't made so, and its structure may differ.", "known_errors": "An initial-state shift can have the wrong sign beside a defect: in our first 450 or so defects, r²SCAN's hole added 0.4 to 1.0 eV at a hydroxyl, and took 0.3 to 1.0 eV from a metal with trapped electrons, 0.2 ± 0.1 from a hydride's metal and 0.1 ± 0.2 from an O beside a vacancy. Beside a charged defect that was alone, with no free carriers, the shifts would be roughly 0.2 eV higher for each positive charge and lower for each negative one, which can be 100% of them, and that isn't added. The few drawn atoms leave the zero of the shifts with a hole unsure by about 0.04 eV, or 8% of a shift of 0.5 eV. In five defects' cells, a cutoff of 600 eV or four k-points moved r²SCAN's shifts by at most 0.01 eV, or 2% of their mean size. Between gases, such shifts were within about 5% of those of PySCF with all electrons, though each metal had only two or three gases. No larger cell was tried, and no second code has repeated a film.", "lab_check": "Against hydroxyls' measured O 1s shifts in eight crystalline hydroxides and oxyhydroxides, r²SCAN's were 14% (0.16 eV) off on average, mostly too small, which passes our bar of 25%. LAK's and HSE06's were 12% off. In amorphous InGaZnO₄, ZnGa₂O₄ and ZnAl₂O₄, seven separations of O 1s from a metal's line, less the same in that metal's own oxide, were 92% (0.23 eV) off in r²SCAN, which misses that bar, though the sources themselves scatter by 0.1 to 0.3 eV. The shifts of metal–metal bonds in GaSe and InSe had the right sign and were 33% too small, but are too few for a test. No shift at a vacancy or a hydride was checked.", "series": "XPS shifts: oxygen vacancies in amorphous In–Ga–Zn oxide (In:Ga:Zn = 4:2:3)", "cell": {"name": "cell 3, site 76", "atoms_with_no_defect": "In32 Ga16 Zn24 O96", "side_Å": 13.0, "film's_density_g/cm³": 6.04}, "charge": "+2", "metals_about_the_vacant_site_in_the_perfect_film": "In4", "atoms_within_4_Å_of_the_defect_or_described_below,_by_their_numbers_in_this_cell,_xyz_in_Å": "the vacant site: 0.00 0.00 0.00; In 27: 0.72 1.47 1.56; O 140: 0.67 -1.68 -1.39; In 16: -1.81 1.02 -0.99; O 93: -0.75 2.33 0.31; O 127: -2.35 -0.01 0.88; In 0: 1.50 0.09 -2.09; In 29: -1.30 -1.66 1.51; O 87: -0.08 1.34 -2.31; O 74: 0.00 -0.26 2.82; O 77: 2.31 0.10 1.64; O 99: 0.56 -2.56 1.62; O 150: 2.91 1.15 -0.93; In 26: -1.20 -2.12 -2.19; O 156: -2.40 -0.50 -2.25; O 80: -1.69 -2.88 -0.23; Ga 46: 1.66 -1.19 2.84; Zn 50: 3.62 -0.38 0.17; In 10: 1.22 -3.45 -0.18; O 119: 1.58 3.33 0.91; Ga 34: 0.03 3.96 -0.20", "about_this_form": ["The perfect film here is a lower form of the cell, to which the search for this defect led, though the drawn atoms are the first form's."], "atoms": [{"line": "O 1s of atom 140", "is": "the most changed O within 4 Å", "neighbours_(and_how_many_O_each_metal_has)": "In at 2.08 Å (4 O), In at 2.09 Å (5 O), In at 2.21 Å (6 O)", "from_the_defect_Å": 2.28, "in_the_perfect_film": "In at 2.07 Å (5 O), In at 2.13 Å (5 O), In at 2.16 Å (6 O)", "moved_from_there_Å": 0.55, "initial-state_shift_in_r²SCAN_eV": 0.37, "of_which_the_change_from_the_perfect_film_eV": 0.54, "shift_with_the_hole_eV": {"r²SCAN": 0.04, "LAK": 0.07, "HSE06": 0.06}}, {"line": "In 3d of atom 27", "is": "the most changed metal within 4 Å", "neighbours": "O at 2.10, 2.11, 2.13, 2.15 and 2.26 Å; nearest metal Ga at 3.10 Å", "from_the_defect_Å": 2.26, "in_the_perfect_film": "O at 2.09, 2.14, 2.16, 2.18, 2.35 and 2.38 Å; nearest metal Ga at 3.15 Å", "moved_from_there_Å": 0.17, "initial-state_shift_in_r²SCAN_eV": 0.47, "of_which_the_change_from_the_perfect_film_eV": 0.47, "shift_with_the_hole_eV": {"r²SCAN": 0.38, "LAK": 0.4, "HSE06": 0.43}}], "other_atoms_within_4_Å": {"columns": "the atom (and its neighbours), its distance from the defect in Å, its initial-state shift in r²SCAN, and the change in that from the perfect film, in eV", "rows": ["In 16 (5 O, was 6 O) 2.30 -0.29 0.46", "O 93 (In2Ga, was In3Ga) 2.46 0.11 0.50", "O 127 (In3) 2.51 -0.17 0.49", "In 0 (4 O, was 5 O) 2.57 0.18 0.42", "In 29 (5 O, was 6 O) 2.60 -0.04 0.42", "O 87 (In2Zn) 2.67 -0.10 0.54", "O 74 (In2GaZn) 2.83 0.12 0.26", "O 77 (InGaZn2) 2.83 0.17 0.34", "O 99 (In2GaZn, was In2Zn) 3.08 -0.04 0.46", "O 150 (In3Zn) 3.27 -0.14 0.13", "In 26 (5 O) 3.28 0.08 0.17", "O 156 (In2Zn) 3.32 -0.29 0.21", "O 80 (In2Ga) 3.35 0.30 0.26", "Ga 46 (5 O, was 4 O) 3.50 0.20 0.15", "Zn 50 (5 O) 3.65 -0.35 0.03", "In 10 (6 O) 3.67 0.31 0.23", "O 119 (In2Ga2) 3.80 -0.22 -0.07", "Ga 34 (5 O) 3.96 0.01 0.16"]}, "initial-state_shifts_in_r²SCAN_of_the_cell's_95_O": {"mean_change_from_the_perfect_film_of_the_11_within_4_Å_eV": 0.33, "greatest_eV": {"here": 0.88, "at_the_same_sites_in_the_perfect_film": 0.9}, "number_over_+0.8_eV": {"here": 2, "at_the_same_sites_in_the_perfect_film": 2}}, "rough_addition_to_the_shifts_beside_the_defect_if_it_were_alone,_with_no_background_or_free_carriers,_as_a_point_charge_in_the_film's_calculated_static_permittivity_eV": 0.39, "mean_seconds_for_one_hole_on_16_vCPUs,_with_the_last_two_starting_from_r²SCAN's_orbitals": {"the start in PBEsol": 246, "r²SCAN": 401, "LAK": 532, "HSE06": 2296}, "run_times": ["r²SCAN ground state, with core levels and field gradients, in VASP, 2 runs (167 to 168 atoms): 560 to 651 s each on 16 vCPUs (AMD EPYC).", "single points with a core hole in r²SCAN, then LAK, then HSE06, in VASP, 2 runs (167 atoms): 3,281 to 3,672 s each on 16 vCPUs (AMD EPYC, Intel Xeon).", "LAK ground state, with core levels and field gradients, in VASP (167 atoms): 704 s on 16 vCPUs (AMD EPYC).", "HSE06 ground state, with core levels and field gradients, in VASP (167 atoms): 3,250 s on 16 vCPUs (Intel Xeon)."]}